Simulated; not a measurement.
{"formula": "Ca2PtGe2Si", "space_group": "Fmmm", "property": "plasma frequency and Fermi velocity", "method": {"name": "r²SCAN", "program": "The DFT code and BoltzTraP2 26.3.1", "known_error": "In our tests on 28 metals, its plasma frequencies missed the measured ones by 13% in the median and were mostly too high, most of all in the magnets Fe and FeSn, at 1.7 and 2.6 times the measured."}, "notes": ["BoltzTraP2 interpolated the bands from 942 irreducible k-points. The sums over the Fermi surface are at 300 K, without spin–orbit coupling. The plasma frequency is Drude's, unscreened. All electrons are taken to have one mean free path λ, which isn't calculated. Correlations that make electrons heavier are left out."], "structure": {"cell": {"a": 8.33, "b": 8.619, "c": 14.447}, "sites": [["Ca", "8f", 0.25, 0.25, 0.25], ["Ca", "8h", 0, 0.2415, 0], ["Pt", "8i", 0, 0, 0.1708], ["Ge", "16n", 0.2464, 0, 0.4144], ["Si", "8i", 0, 0, 0.3307]], "relaxed_in": "r²SCAN", "starting_structure": "a calculated one from the Open Quantum Materials Database"}, "values": {"plasma_frequency_eV": 3.24, "rms_fermi_velocity_1e5_m_per_s": 5.16, "resistivity_times_mean_free_path_1e-16_ohm_m2": 25.3, "lowest_plasma_frequency_eV": 2.37, "highest_plasma_frequency_eV": 3.87, "resistivity_times_mean_free_path_along_best_axis_1e-16_ohm_m2": 17.7, "resistivity_times_mean_free_path_along_worst_axis_1e-16_ohm_m2": 45.3}, "ground_state": {"method": "r²SCAN", "program": "dft", "energy_above_hull_meV_per_atom": 8, "magnetic_order": "none"}, "notes_on_the_results": {"notes": ["The plasma frequency is 3.87 eV along c, 3.31 along a and 2.37 along b, with a root mean square of 3.24. On their own k-mesh, these sums have 0.33 states per eV and atom at the Fermi level.", "The resistivity times λ is 17.7 × 10⁻¹⁶ Ω m² along c, 25.2 along a and 45.3 along b, with a harmonic mean of 25.3."]}, "run_times": {"this_property": ["r²SCAN single point with band energies, 7 runs (12 atoms, 192 k-points): from 15 s (bands at 62 k-points) to 37 s (bands at 942 k-points) on 16 vCPUs (AMD EPYC), summing to 3.1 min.", "BoltzTraP2, band interpolation and Boltzmann transport, 4 runs (12 atoms, 5 bands): from 3 s (62 irreducible k-points) to 6 s (942 irreducible k-points) on 4 vCPUs (AMD EPYC), summing to 16 s.", "Together these used 51 vCPU-minutes."]}}